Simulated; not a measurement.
{"formula": "LuNpO3", "space_group": "Pnma", "property": "relaxed structure and formation energy", "method": {"name": "r²SCAN+U (U = 1 eV on Np)", "program": "dft", "known_error": "On 18 oxides and halides of Np and Pu in our tests, each left out of the fit of its elements' energies, it missed measured formation enthalpies by 0.04 eV per atom on average, but, partly against estimated enthalpies, it put some halides 0.05 to 0.27 too low."}, "notes": ["A learned potential took the relaxation's first steps, and DFT finished it. No distortion of lower symmetry was looked for, except any that an order of spins or orbitals brings, so the crystal may be unstable against one.", "The values with spin–orbit coupling rest on a further run, with no atom moved and the spins started along c. All the others leave it out.", "The hull is built from a list of measured and predicted phases of these elements, in the same method. Most of those were relaxed by a learned potential and then loosely by DFT, which in a few left the potential's cell as it was.", "The energies of the metals with a U, and of O₂, F₂ and Cl₂, each have a shift that is fitted to measured formation enthalpies.", "A label such as O1 counts that element's sites, in the structure's order.", "The formation energy is relative to hcp Lu (ferromagnetic in r²SCAN, unlike the real metal; the moments lower that metal by about 25 meV per Lu atom), Np's fitted energy and O₂'s fitted energy.", "Our list of phases has no other structure of this formula, so none was compared.", "The moments on neptunium are the spins alone, without the orbital moment, which opposes the spin and is usually as large or larger. The real moments on neptunium, and their order, may be quite different, or they may vanish.", "Neptunium has no stable isotope, so this crystal is radioactive.", "The formation energy isn't corrected for spin–orbit coupling.", "In our tests on NpO₂ and PuO₂, the gap in r²SCAN+U was 0.9 to 1.4 eV too narrow (against the measured gaps in McCleskey et al., J. Appl. Phys. 113, 013515, 2013).", "With spin–orbit coupling a gap in r²SCAN+U is usually too narrow, so it needn't be nearer the real one than the gap without.", "r²SCAN+U can choose the wrong magnetic order, or give one to a crystal that really has none."], "caution": "Some of these results are doubtful; see the notes after them.", "values": {"formation_energy_eV_per_atom": -3.664, "energy_above_hull_meV_per_atom": 13, "band_gap_eV": 2.32, "gap_is_direct": false, "least_direct_gap_eV": 2.38, "density_g_per_cm3": 10.68, "volume_Å3_per_atom": 14.3, "magnetic_order": "antiferromagnetic", "kind_of_order_is_decided_in_this_method": true, "net_moment_μB_per_formula_unit": 0.0, "band_gap_with_spin_orbit_eV": 2.04, "dimensions_of_bonding": 3, "is_polar": false, "nearest_neighbours_Å": {"Lu–O": 2.2, "Np–O": 2.31}, "neighbours": {"Lu": "6 O (2 at 2.20, 2 at 2.21 and 2 at 2.22 Å) [LuO₆ octahedron, angles 86 to 94°]", "Np": "8 O (4 at 2.31 to 2.50 and 4 at 2.81 to 2.93 Å)", "O1": "2 Lu at 2.21 Å and 2 Np at 2.31 and 2.50 Å", "O2": "2 Lu at 2.20 and 2.22 Å and 3 Np (1 at 2.34, 1 at 2.81 and 1 at 2.93 Å)"}, "shortest_distances_of_other_pairs_Å": {"Lu–Np": 3.39}, "lowest_mixture_of_other_formulas": [{"formula": "Lu2O3", "space_group": "Ia-3", "share_of_atoms": 0.5, "formation_energy_eV_per_atom": -3.949, "structure_is_from": "the Materials Project"}, {"formula": "Np2O3", "space_group": "Ia-3", "share_of_atoms": 0.5, "formation_energy_eV_per_atom": -3.405, "structure_is_by_analogy": true}], "energy_above_that_mixture_meV_per_atom": 13}, "structure": {"cell": {"a": 6.027, "b": 8.266, "c": 5.741}, "sites": [["Lu", "4a", 0, 0, 0], ["Np", "4c", 0.0538, 0.25, 0.488], ["O", "4c", 0.4471, 0.25, 0.6261], ["O", "8d", 0.1877, 0.5623, 0.6836]], "relaxed_in": "r²SCAN+U (U = 1 eV on Np)", "before_relaxation": {"source": "a calculated one from the Open Quantum Materials Database", "space_group": "Pnma", "cell": {"a": 6.006, "b": 8.229, "c": 5.72}, "sites": [["Lu", "4a", 0, 0, 0], ["Np", "4c", 0.0562, 0.25, 0.4869], ["O", "4c", 0.4511, 0.25, 0.6225], ["O", "8d", 0.1906, 0.5611, 0.6865]]}}, "notes_on_the_results": {"notes": ["Through its 6 O, Lu shares faces with 2 Np, edges with 4 Np, and corners with 6 Lu (Lu–O–Lu 138 to 141°) and 2 Np. Through its 8 O, Np shares faces with 2 Lu, edges with 4 Lu and 4 Np, and corners with 2 Lu and 6 Np.", "The relaxed crystal is itself among the listed phases, one from OQMD.", "Occupations of the f shells' natural orbitals, out of 1 for each spin, with U = 1 eV on Np: Np, majority 0.99 × 2, 0.98, 0.97, 0.04, 0.03 × 2 and minority 0.04, 0.03 × 2, 0.02 × 3, 0.01. These 5f orbitals are found without spin–orbit coupling, which would mix them, so the real states are combinations of them.", "The electrons with a U may settle in several states, and this is the lowest that a search found in this cell.", "The band gap is indirect, from the zone-boundary point k = (0.5, 0, 0) to Γ. The least direct gap lies at Γ. Here k is in the reciprocal axes of the conventional cell."]}, "run_times": {"relaxation_and_ground_state": ["The learned potential PET-OMat, first guess at the structure, which DFT may not use (20 atoms): 9 s on 4 vCPUs (Intel Xeon).", "r²SCAN+U single point, 10 runs (20 atoms, spin-polarised): from 90 s to 3.6 min (both of those: 36 k-points, light settings) on 4 vCPUs (Intel Xeon), summing to 25 min.", "r²SCAN+U single point, 11 runs (spin-polarised): from 32 s (40 atoms, 16 k-points, light settings) to 2.7 min (20 atoms, 144 k-points) on 16 vCPUs, summing to 15 min.", "r²SCAN+U search for the lowest filling of the orbitals, 2 runs (20 atoms, spin-polarised, light settings): 84 s (8 k-points) and 4.0 min (12 k-points) on 4 vCPUs (Intel Xeon).", "r²SCAN+U relaxation (20 atoms, 36 k-points, spin-polarised, 8 steps): 3.5 min on 16 vCPUs (Intel Xeon).", "r²SCAN+U single point with band energies, 3 runs (20 atoms, 144 k-points, spin-polarised): from 2.7 min (bands at 73 k-points) to 3.8 min (bands at 7 k-points) on 16 vCPUs (Intel Xeon), summing to 10 min.", "r²SCAN+U single point with band energies (20 atoms, 24 k-points, bands at 13 k-points, spin-polarised): 2.9 min on 4 vCPUs (Intel Xeon).", "r²SCAN+U+SOC single point with band energies, 2 runs (20 atoms, 24 k-points): 5.7 min (bands at 13 k-points) and 30 min (with a search for the band edges over many further k-points) on 16 vCPUs (Intel Xeon).", "Together these used 19 vCPU-hours."]}}